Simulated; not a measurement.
{"formula": "La4Ni3O10", "space_group": "I4/mmm", "property": "surface energy and work function", "of": {"face": "(0 0 1)", "terminations": ["NiO2, with La at 1.65 Å beneath it as cut", "LaO, with NiO2 at 1.88 Å, LaO at 3.78 Å, NiO2 at 5.78 Å, La at 7.44 Å and O at 7.96 Å beneath it as cut"]}, "method": {"name": "r²SCAN on a slab", "program": "dft", "known_error": "In our r²SCAN tests on four faces of Fe and Ni, work functions were 0.25 to 1.0 eV too low, and Fe's mean surface energy matched measurement; other magnets' are untested."}, "notes": ["The slab was started in the crystal's magnetic order, and no other was tried at the face.", "The surface stress is rough: in our test on one face of a metal, it went from 0.8 to 1.9 N/m with the mesh and the thickness.", "The moments are sizes, for each element's outermost atoms, however deep those lie. Each is within a sphere whose radius is about 0.4 of its atom's shortest bond, so a change in that bond at the face changes the value by that alone.", "The cut breaks 27.3 La–O (2.77 Å) and 6.8 Ni–O (1.98 Å) bonds per nm², for the two new faces together.", "The slab's two sides differ, so its energy and stress are their means, and any pair of numbers is in the order of the terminations.", "In r²SCAN+U (U = 2.4 eV on Ni) the crystal is a metal. Here it's relaxed and cut without the U, since our slabs can't be started from the orbitals that it fills with one. The slab's d or f electrons may still have settled in other orbitals than the crystal's, which isn't checked directly.", "The slab's atoms weren't shaken in DFT, so any distortion that orders the orbitals at the face may have been missed. In our tests with a U on six faces whose ions have a choice of orbitals, shaking lowered two surface energies, by 12 and 23%.", "The slab is bare and stoichiometric. A learned potential (PET-OMat) chose its cut and starting positions, from which r²SCAN relaxed it, with its middle held. A reconstruction may have been missed, and no other thickness was tried.", "The remaining notes are on the crystal's structure and ground state.", "A measured crystal that otherwise matches it is reported with a distortion to a lower symmetry, which the calculated one lacks.", "A real form can lie above another if it is made at high pressure or temperature. DFT can also misrank two forms, as r²SCAN puts rutile above anatase, and hcp Co above bcc.", "Without a U, r²SCAN can turn an insulating oxide or halide with moments into a metal.", "r²SCAN can give a metal moments that are too large, or that the real one lacks, and can choose the wrong order."], "caution": "The crystal's structure or ground state is in some doubt; see the notes after the results.", "values": {"mean_surface_energy_J_per_m2": 1.38, "work_function_eV": [6.17, 3.08], "mean_tensile_surface_stress_averaged_over_directions_N_per_m": 2.6, "outer_atoms_move_out_from_slab_middle_A": [{"O": -0.14, "Ni": -0.06}, {"La": -0.11, "O": 0.3}], "moment_within_spheres_of_topmost_atoms_μB": [{"Ni": 1.18}, {"Ni": 1.23}], "their_moment_within_spheres_in_the_crystal_μB": [{"Ni": 1.25}, {"Ni": 0.91}]}, "structure": {"cell": {"a": 3.83, "c": 27.941}, "sites": [["La", "4e", 0, 0, 0.3018], ["La", "4e", 0, 0, 0.433], ["Ni", "2a", 0, 0, 0], ["Ni", "4e", 0, 0, 0.1393], ["O", "4c", 0, 0.5, 0], ["O", "4e", 0, 0, 0.0681], ["O", "4e", 0, 0, 0.2163], ["O", "8g", 0, 0.5, 0.1389]], "relaxed_in": "r²SCAN", "starting_structure": "a calculated one from the Materials Project", "slab": {"atoms": 17, "thickness_A": 14.0, "surface_cell": {"a": 3.83, "b": 3.83, "gamma": 90.0}}}, "ground_state": {"method": "r²SCAN", "program": "dft", "energy_above_hull_meV_per_atom": 10, "magnetic_order": "ferrimagnetic", "kind_of_order_is_decided_in_this_method": false}, "notes_on_the_results": {"notes": ["Another cut of this face gives 1.1 J/m², as the mean of its two sides.", "The remaining notes are on the crystal's structure and ground state.", "The crystal lies 10 meV per atom above another structure of this formula, a measured one (COD 1521522) in space group Cmce.", "The magnetic order is undecided, since most of the net moment is that of Ni spins, alone or in chains or layers, on which the other spins' couplings largely cancel, and no order was obtained that differs only in that these alternate.", "The Ni ions lie on a symmetry axis and, by a rough count from the net moment, may have their d level partly filled, and no run started from a Jahn–Teller distortion that alternates from ion to ion. So r²SCAN could have missed a gap that needs such a distortion, or an order of the orbitals or charges.", "In its magnetic order, a distortion shifts atoms by up to 0.02 Å, which is averaged out in the structure that is given."]}, "run_times": {"this_property": ["The learned potential PET-OMat, first guess at the structure, which DFT may not use (17 atoms): 10 s on 4 vCPUs (Intel Xeon).", "The learned potential PET-OMat, screening and relaxations of candidate slabs, 5 runs: from 63 s (at most 96 atoms, 1 face) to 5.8 min (at most 96 atoms, 10 faces) on 16 vCPUs, summing to 12 min.", "r²SCAN relaxation in a fixed cell, 6 runs (spin-polarised, cell with vacuum): from 2.3 min (17 atoms, 100 k-points, 5 steps) to 54 min (51 atoms, 30 k-points, 11 steps) on 16 vCPUs (AMD EPYC), summing to 3.3 h.", "r²SCAN single point, 8 runs (spin-polarised): from 63 s (17 atoms, 225 k-points, cell with vacuum) to 38 min (51 atoms, 60 k-points, cell with vacuum) on 16 vCPUs, summing to 2.2 h.", "r²SCAN single point (51 atoms, 60 k-points, spin-polarised, cell with vacuum): 75 min on 32 vCPUs (Intel Xeon).", "r²SCAN single point, with its SCF unconverged (51 atoms, 60 k-points, spin-polarised, cell with vacuum): 61 min on 16 vCPUs (AMD EPYC).", "Together these used 147 vCPU-hours.", "These runs were for 6 cuts of its faces together."]}}